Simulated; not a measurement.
{"formula": "Bi2GeO5", "space_group": "C2/c", "property": "dielectric response", "method": {"name": "r²SCAN perturbation theory, at 0 K", "program": "dft", "known_error": "In our tests of r²SCAN on salts of Pb or Bi, without spin–orbit coupling, the static permittivity was typically 17% from the measured one and up to 68% (12 crystals), and no electronic permittivity under 10 was compared with a measurement."}, "notes": ["The indices and the reflectance, at normal incidence, hold well below the gap and above the vibrations, and the polarisability is by Clausius and Mossotti's relation. A single permittivity is a mean over directions, and the single index and the reflectance follow from the mean electronic permittivity. The principal indices are listed lowest first, and the birefringence is their spread.", "Tensors have x along a and y in the plane of a and b, and a Born tensor is that of the atom at its site's listed position, with a row for each direction of the field. An element's sites are numbered in the structure's order.", "The listed frequencies are harmonic, at Γ and transverse, with each degenerate set given once. Stability away from Γ wasn't calculated.", "The remaining notes are on the crystal's structure and ground state.", "With spin–orbit coupling a gap in r²SCAN is usually too narrow, so it needn't be nearer the real one than the gap without."], "caution": "The crystal's structure or ground state is in some doubt; see the notes after the results.", "structure": {"cell": {"a": 15.097, "b": 7.027, "c": 11.242, "beta": 122.27}, "sites": [["Bi", "8f", 0.0461, 0.2442, 0.4911], ["Bi", "8f", 0.1431, 0.1114, 0.8463], ["Ge", "8f", 0.1825, 0.4088, 0.3141], ["O", "8f", 0.0239, 0.086, 0.9079], ["O", "8f", 0.0883, 0.5072, 0.1515], ["O", "8f", 0.1263, 0.2017, 0.3339], ["O", "8f", 0.1982, 0.1339, 0.6727], ["O", "8f", 0.2046, 0.4357, 0.9504]], "relaxed_in": "r²SCAN", "starting_structure": "a calculated one from the Alexandria database"}, "values": {"static_permittivity": 40.1, "electronic_permittivity": 4.79, "ionic_permittivity": 35.3, "refractive_index": 2.19, "principal_refractive_indices": [2.157, 2.187, 2.22], "birefringence": 0.064, "reflectance_below_the_gap": 0.139, "electronic_polarisability_Å3_per_formula_unit": 16.8, "static_permittivity_tensor": [[18.8, 0, -5.2], [0, 63.1, 0], [-5.2, 0, 38.5]], "electronic_permittivity_tensor": [[4.7, 0, -0.1], [0, 4.78, 0], [-0.1, 0, 4.88]], "born_charges_e": [{"site": "Bi1", "mean": 4.48, "tensor": [[3.78, -0.17, -0.33], [-0.3, 4.98, 0.1], [-0.27, 0.2, 4.68]]}, {"site": "Bi2", "mean": 4.45, "tensor": [[4.33, 0.67, 0.01], [0.66, 4.34, 0.37], [0.1, 0.25, 4.69]]}, {"site": "Ge", "mean": 3.78, "tensor": [[4.06, 0.34, 0.42], [0.07, 3.68, 0.04], [0.08, -0.02, 3.59]]}, {"site": "O1", "mean": -2.74, "tensor": [[-3.62, 0.52, 0.9], [0.52, -2.25, 0.12], [0.78, 0.43, -2.36]]}, {"site": "O2", "mean": -2.52, "tensor": [[-1.33, -0.36, -0.61], [-0.31, -3.05, 0.81], [-0.57, 0.43, -3.19]]}, {"site": "O3", "mean": -2.57, "tensor": [[-2.2, -0.54, 0.51], [-0.53, -3.66, 0.27], [0.51, 0.34, -1.85]]}, {"site": "O4", "mean": -2.44, "tensor": [[-3.58, 0.4, -0.15], [0.51, -1.31, 0.48], [-0.07, 0.42, -2.44]]}, {"site": "O5", "mean": -2.44, "tensor": [[-1.45, -0.24, -0.74], [-0.24, -2.73, 0.15], [-0.57, 0.37, -3.13]]}], "infrared_active_frequencies_cm-1": [37, 40, 43, 53, 65, 73, 93, 101, 102, 110, 117, 127, 134, 136, 140, 149, 175, 186, 191, 193, 225, 236, 249, 251, 258, 284, 287, 302, 325, 348, 352, 385, 392, 414, 438, 458, 482, 684, 695, 695, 715, 723, 739, 775, 783], "permittivity_that_each_adds": [1.82, 2.99, 12.7, 0.0, 0.09, 0.31, 0.01, 0.92, 0.63, 1.98, 2.51, 1.53, 0.37, 1.33, 1.03, 0.0, 0.61, 0.71, 0.13, 0.05, 1.08, 0.43, 0.03, 0.1, 0.3, 0.57, 0.26, 0.03, 0.39, 0.09, 0.8, 0.01, 0.14, 0.03, 0.04, 0.44, 0.16, 0.13, 0.0, 0.14, 0.1, 0.13, 0.18, 0.0, 0.01], "other_optical_frequencies_cm-1": [61, 62, 63, 65, 72, 82, 93, 93, 98, 100, 105, 106, 112, 124, 124, 127, 139, 155, 167, 171, 189, 195, 212, 216, 233, 252, 281, 286, 307, 312, 320, 333, 338, 360, 373, 376, 387, 424, 480, 495, 692, 696, 716, 722, 742, 756, 778, 786], "highest_polar_longitudinal_frequency_cm-1": 804}, "ground_state": {"method": "r²SCAN", "program": "dft", "energy_above_hull_meV_per_atom": 51, "magnetic_order": "none"}, "notes_on_the_results": {"notes": ["Of the 35.3 that the ions add to the mean permittivity, 12.7 comes from the vibration at 43 cm⁻¹ (kinetic energy 75% Bi and 17% O) and 2.99 from that at 40 cm⁻¹ (82% Bi). The lowest vibration that adds 0.1 or more is at 37 cm⁻¹ (77% Bi and 21% O), and adds 1.82. The polar vibrations' mean frequency, weighted by what each adds and taken over inverse squares, is 57 cm⁻¹.", "The lowest optical vibration's kinetic energy is 77% Bi and 21% O, and the highest one's 100% O.", "The structure's symmetry forbids piezoelectricity.", "The remaining notes are on the crystal's structure and ground state.", "Another structure of this formula, one from the Materials Project in space group Cmc2_1, lies 43 meV per atom below the crystal.", "The ground state's band edges weren't searched for again with spin–orbit coupling, so its gap with that may be too wide.", "Without spin–orbit coupling, a wide gap in r²SCAN of an oxide of Bi is typically within about 10% of the measured edge of absorption."]}, "run_times": {"this_property": ["r²SCAN DFPT Γ-point phonons, permittivity and Born charges with their ground state (32 atoms, 24 k-points, further k-points of its own for the field's response): 2.5 min on 16 vCPUs (Intel Xeon).", "r²SCAN DFPT Γ-point phonons with their ground state (32 atoms, 72 k-points): 4.4 min on 16 vCPUs (Intel Xeon).", "Together these used 1.8 vCPU-hours."]}}